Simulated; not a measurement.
{"formula": "RbHg2MnCl8", "space_group": "P-1", "property": "magnetic ordering temperature, exchange couplings and magnons", "method": {"name": "r²SCAN+U+rVV10 (U = 1.7 eV on Mn) fit to collinear orders' energies, with a classical Monte Carlo", "program": "The DFT code and UppASD 6.0.2", "known_error": "On oxides and fluorides with a U it was mostly too low, and came within a quarter of the measured ordering temperature for 7 of 9 in our first test but only 1 of 11 in a second, where it gave 0.1 to 2 times the measured one, and it was far too high for a ferromagnetic iodide."}, "notes": ["These values belong to the calculated collinear order, which may well not be the real one, and another order would have others.", "The couplings are from the energies of collinear orders, with the relaxed crystal held. 14 runs were made, in cells of up to 24 atoms. The k-meshes have 16 to 18 points.", "The Curie–Weiss temperature is much rougher than an ordering temperature, and can have the wrong sign where couplings compete.", "A coupling's neighbours are the number of such pairs that an atom of its first site has, on average.", "With the same couplings, quantum spins S would have mean-field and Curie–Weiss temperatures (S + 1)/S times as large as these classical ones.", "With a U the couplings and magnons may still be too strong. Classical spins order too low, which can hide that in the temperature.", "The values leave out spin–orbit coupling.", "The remaining notes are on the crystal's structure and ground state.", "In our tests on five chlorides and bromides, the gap in r²SCAN with a U was up to 1.5 eV too narrow.", "r²SCAN+U+rVV10 can choose the wrong magnetic order, or give one to a crystal that really has none."], "caution": "Some of these results are doubtful; see the notes after them.", "values": {"neel_temperature_K": 1.5, "mean_field_temperature_K": 2.0, "curie_weiss_temperature_K": -1.3, "model_keeps_the_order": true, "magnon_bandwidth_meV": 0.32, "mean_spins_with_what_they_induce_μB": {"Mn": 4.0}, "chief_couplings": [{"pair": "Mn–Mn", "distance_Å": 6.34, "neighbours": 2, "spins": "parallel", "J_meV": 0.03}, {"pair": "Mn–Mn", "distance_Å": 8.05, "neighbours": 2, "spins": "opposed", "J_meV": -0.13}, {"pair": "Mn–Mn", "distance_Å": 8.51, "neighbours": 2, "spins": "opposed", "J_meV": -0.09}, {"pair": "Mn–Mn", "distance_Å": 8.83, "neighbours": 2, "spins": "parallel", "J_meV": 0.02}]}, "structure": {"cell": {"a": 6.342, "b": 6.227, "c": 8.505, "alpha": 71.75, "beta": 80.28, "gamma": 79.7}, "sites": [["Rb", "1a", 0, 0, 0], ["Hg", "2i", 0.4715, 0.5209, 0.7698], ["Mn", "1g", 0, 0.5, 0.5], ["Cl", "2i", 0.0723, 0.5668, 0.7748], ["Cl", "2i", 0.2518, 0.7469, 0.3468], ["Cl", "2i", 0.2637, 0.198, 0.5342], ["Cl", "2i", 0.5165, 0.7999, 0.9124]], "relaxed_in": "r²SCAN+U+rVV10 (U = 1.7 eV on Mn)", "starting_structure": "a calculated one from the Alexandria database"}, "ground_state": {"method": "r²SCAN+U+rVV10", "program": "dft", "energy_above_hull_meV_per_atom": 45, "magnetic_order": "antiferromagnetic", "kind_of_order_is_decided_in_this_method": false}, "notes_on_the_results": {"notes": ["They are fitted to E = −Σ J e·e over pairs of unit vectors, so a positive J favours parallel spins. There are 5 couplings, out to 8.8 Å, which take in those of longer bonds. Of the couplings, 1 is too small to tell from none, and taken as none. The fit misses the energies by 0.01 meV per spin, where those energies span 0.53 meV per spin.", "All of one atom's couplings add up to: Mn +0.53 meV. In such a sum each counts as positive where it favours this order. In the model, parallel spins lie 0.43 meV per spin above this order, with the structure held.", "In the model this order is stable against every small turn, so no spiral, canting or other order lies lower.", "The order's stiffness depends on distant couplings, which stand in for all longer ones, so the Monte Carlo's figure is rough.", "The magnons are from linear spin-wave theory without anisotropy, and long waves travel at 0.21 km/s in the fastest direction and 0.07 in the slowest. But the long waves depend too much on distant couplings for that to be given as a value.", "The remaining notes are on the crystal's structure and ground state.", "The crystal's relaxation moved far from the starting structure.", "The magnetic order is undecided, since the lowest states are too close to rank with confidence.", "The gap depends on the order: in r²SCAN+U+rVV10 and on the same k-points, another state, with a net moment of 4.0 μB per formula unit, has a gap that is 0.27 eV narrower."]}, "run_times": {"this_property": ["r²SCAN+U+rVV10 single point, 14 runs (24 atoms, spin-polarised): from 9 s (16 k-points) to 37 s (18 k-points) on 16 vCPUs, summing to 4.2 min.", "UppASD, classical Heisenberg Monte Carlo temperature scan with the model's ground state and spin waves (2 spins and 8 couplings per cell, supercells of some thousands of spins): 14 s on 16 vCPUs (AMD EPYC).", "Together these used 71 vCPU-minutes."]}}